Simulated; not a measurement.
{"formula": "Fe0.25Al0.75F3", "space_group": "R-3c", "property": "random alloy", "of": {"alloy": "Fe1-xAlxF3", "x": 0.75}, "method": {"name": "r²SCAN+U (U = 2.5 eV on Fe) on a special quasirandom cell of 64 atoms, at 0 K and without the entropy of mixing; the gap is HSE06's without spin–orbit coupling, from that cell's highest filled level to its lowest empty one", "program": "The DFT code, and icet 4.0 for the arrangement", "known_error": "In our tests on 44 magnetic insulators of 3d metals, HSE06 missed the measured gap, mostly an edge of absorption, by 0.7 eV on average, and was usually too wide."}, "notes": ["The gap is that of one small arrangement, whose outermost levels may lie on a few atoms, so it can differ in a larger cell.", "r²SCAN+U can choose the wrong magnetic order for an end member, or give one to a crystal that really has none.", "The cell holds only 4 Fe atoms, so it is a rough stand-in for a random alloy.", "The distances are means over each shared site's 6 nearest atoms.", "The formation energy is relative to fcc Al, Fe's fitted energy and F₂'s fitted energy."], "values": {"band_gap_eV": 5.63, "mixing_energy_meV_per_atom": 11.3, "interaction_parameter_eV_per_shared_site": 0.241, "formation_energy_eV_per_atom": -3.562, "net_spin_moment_μB_per_atom": 0.0, "mean_sizes_of_spin_moments_in_atomic_spheres_μB": {"Fe": 4.09}, "density_g_per_cm3": 3.39, "volume_Å3_per_atom": 11.18, "volume_above_vegards_law_percent": -0.6, "mean_nearest_neighbour_distances_Å": {"Fe–F": 1.92, "Al–F": 1.81}}, "structure": {"cell": {"a": 4.933, "c": 12.728}, "sites": [[{"Fe": 0.25, "Al": 0.75}, "6b", 0, 0, 0], ["F", "18e", 0.4058, 0, 0.25]], "relaxed_in": "r²SCAN+U", "starting_structure": "one between the relaxed FeF3 and AlF3, both begun in the structure of FeF3, which is a measured one from the Crystallography Open Database"}, "ground_state": {"method": "r²SCAN+U", "program": "dft", "energy_above_hull_meV_per_atom": 11}, "notes_on_the_results": {"notes": ["The cell's spins were started in the antiferromagnetic order that was found for FeF3. No other start was tried, so a lower state may exist, and a real alloy's spins may be disordered. The mixing energy is taken from each end member's own lowest state, which for AlF3 has no moments.", "The structure is the supercell's average, in FeF3's symmetry, and the atoms lie up to 0.16 Å from its sites. A learned potential took the relaxation's first steps, and DFT finished it."]}, "run_times": {"this_property": ["r²SCAN+U single point, 13 runs: from 4 s (8 atoms, 108 k-points, light settings) to 14 s (8 atoms, 432 k-points, spin-polarised) on 4 vCPUs (AMD EPYC), summing to 93 s.", "r²SCAN+U relaxation, 2 runs (8 atoms, 108 k-points, spin-polarised): 13 s (8 steps) and 15 s (7 steps) on 4 vCPUs (AMD EPYC).", "r²SCAN+U single point with band energies (8 atoms, 432 k-points, bands at 92 k-points, spin-polarised): 8 s on 16 vCPUs (AMD EPYC).", "r²SCAN+U single point with band energies (8 atoms, 432 k-points, bands at 7 k-points, spin-polarised): 13 s on 4 vCPUs (AMD EPYC).", "The learned potential PET-MAD, first guess at the structure, which DFT may not use (8 atoms): 11 s on 4 vCPUs (AMD EPYC).", "r²SCAN single point, 2 runs (8 atoms): 5 s (5×5×5 k-mesh, spin-polarised) and 5 s (432 k-points) on 4 vCPUs (AMD EPYC).", "r²SCAN relaxation (8 atoms, 5×5×5 k-mesh, 6 steps): 6 s on 4 vCPUs (AMD EPYC).", "r²SCAN single point with band energies, 2 runs (8 atoms, 432 k-points): 5 s (bands at 3 k-points) and 8 s (bands at 101 k-points) on 4 vCPUs (AMD EPYC).", "The learned potential PET-OMat, relaxations of the shaken end members, with the choice of their supercell (64 atoms): 29 s on 4 vCPUs (AMD EPYC).", "icet and the learned potential PET-OMat, search for a special quasirandom structure, and its relaxation to start DFT from (64 atoms): 35 s on 4 vCPUs (AMD EPYC).", "r²SCAN+U relaxation (64 atoms, 3×3×3 k-mesh, spin-polarised, 6 steps): 74 s on 16 vCPUs (AMD EPYC).", "r²SCAN+U single point (64 atoms, 60 k-points, spin-polarised): 2.0 min on 16 vCPUs (AMD EPYC).", "r²SCAN+U single point with band energies, 2 runs (64 atoms, 60 k-points, spin-polarised): 2.1 min (bands at 15 k-points) and 3.9 min (bands at 97 k-points) on 16 vCPUs (AMD EPYC).", "HSE06 single point with band energies (64 atoms, 12 k-points, bands at 1 k-point, spin-polarised): 94 s on 32 vCPUs (AMD EPYC).", "Together these used 3.6 vCPU-hours.", "Its runs, timed or not, include those on its pure end members."]}}